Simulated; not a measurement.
{"formula": "Cu4InGe", "space_group": "F-43m", "property": "plasma frequency and Fermi velocity", "method": {"name": "r²SCAN", "program": "The DFT code and BoltzTraP2 26.3.1", "known_error": "In our tests on 28 metals, its plasma frequencies missed the measured ones by 13% in the median and were mostly too high, most of all in the magnets Fe and FeSn, at 1.7 and 2.6 times the measured."}, "notes": ["BoltzTraP2 interpolated the bands from 220 irreducible k-points. The sums over the Fermi surface are at 300 K, without spin–orbit coupling. The plasma frequency is Drude's, unscreened. All electrons are taken to have one mean free path λ, which isn't calculated. Correlations that make electrons heavier are left out."], "values": {"plasma_frequency_eV": 6.13, "rms_fermi_velocity_1e5_m_per_s": 8.98, "resistivity_times_mean_free_path_1e-16_ohm_m2": 12.5}, "structure": {"cell": {"a": 6.984}, "sites": [["Cu", "16e", 0.625, 0.625, 0.625], ["In", "4a", 0, 0, 0], ["Ge", "4c", 0.25, 0.25, 0.25]], "relaxed_in": "r²SCAN", "starting_structure": "a calculated one from the Alexandria database"}, "ground_state": {"method": "r²SCAN", "program": "dft", "energy_above_hull_meV_per_atom": 115, "magnetic_order": "none"}, "notes_on_the_results": {"notes": ["On their own k-mesh, these sums have 0.25 states per eV and atom at the Fermi level."]}, "run_times": {"this_property": ["r²SCAN single point with band energies, 5 runs (6 atoms, 8×8×8 k-mesh): from 11 s (bands at 45 k-points) to 62 s (bands at 320 k-points) on 4 vCPUs (Intel Xeon), summing to 2.8 min.", "BoltzTraP2, band interpolation and Boltzmann transport, 3 runs (6 atoms, 3 bands): from 6 s (45 irreducible k-points) to 9 s (220 irreducible k-points) on 4 vCPUs (AMD EPYC), summing to 22 s.", "Together these used 13 vCPU-minutes."]}}